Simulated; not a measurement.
{"formula": "ScWN3", "space_group": "P2_1/m", "property": "point defect", "of": {"defect": "Dy on Sc's site"}, "method": {"name": "r²SCAN supercell at one k-point, searched from several starting structures in PBEsol, corrected for its size, and set against HSE06's band edges, with the 4f electrons of Dy held in the core, as many as Dy³⁺ has", "program": "VASP 6.6.1, with our DFT code for the band edges and the permittivity, and pydefect 0.10.1 for the correction", "known_error": "This sort of defect wasn't checked systematically, but donors' levels deeper than 0.1 eV were 0.4 eV from measured ones on average, and anion vacancies' 0.6 eV; any level at which the 4f shell of Dy gains or loses an electron is missing, and so is any charge that needs one, and localised holes were up to 0.8 eV too deep; formation energies were 0.5 eV off for Schottky and Frenkel pairs, nearly all in halides, and a like calculation of neutral oxygen vacancies was 0.8 eV off."}, "notes": ["Charges from +2 to −2 were calculated, in a supercell of 80 atoms whose images lie 10.6 Å apart. There, at one mean-value k-point, away from Γ, VASP relaxed 16 defect structures with PBEsol, and then, with r²SCAN, the best at each charge that the defect held. A relaxation stops, often at its first step in the second functional, once it is predicted to gain under 4 meV more in the first or 8 meV in the second, and that gain is counted. One that runs out of steps may have up to 50 meV left. The size correction (after Kumagai and Oba) uses a static permittivity of 14 to 24 by axis.", "The 4f electrons of Dy are held in the core, so any band edge, level or trapping that they would bring is left out.", "The remaining notes are on the crystal's structure and ground state.", "The gap in r²SCAN is typically 20 to 30% too narrow, by our tests."], "caution": "Some of these results are doubtful; see the notes after them.", "structure": {"cell": {"a": 5.319, "b": 3.466, "c": 7.907, "beta": 107.91}, "sites": [["Sc", "2e", 0.0291, 0.25, 0.3276], ["W", "2e", 0.4823, 0.25, 0.8165], ["N", "2e", 0.2062, 0.25, 0.606], ["N", "2e", 0.6291, 0.25, 0.1129], ["N", "2e", 0.783, 0.25, 0.759]], "relaxed_in": "r²SCAN", "starting_structure": "a calculated one from the Open Quantum Materials Database"}, "values": {"host_band_gap_eV": 2.58, "stable_charges": [1, 0], "transition_levels": [{"charges": "+1/0", "above_valence_band_eV": 0.04, "below_conduction_band_eV": 2.55}], "formation_energy_with_fermi_level_at_valence_band_top_eV": {"+1": 0.21, "0": 0.25}, "formation_energy_with_fermi_level_in_mid_gap_eV": 0.25, "growth_for_these_energies": {"chemical_potentials_from_elements_at_0_K_eV": {"Dy": -4.71, "Sc": -4.36}, "in_equilibrium_with": ["solid ScN from the Materials Project", "solid W₂N₃ from the Materials Project", "solid DyWN₃ (structure by analogy)"]}, "unpaired_electrons_outside_4f_shells": {"+1": 1, "0": 0}}, "ground_state": {"method": "r²SCAN", "program": "our DFT code", "energy_above_hull_meV_per_atom": 4, "magnetic_order": "none"}, "notes_on_the_results": {"notes": ["Aligned by the mean electrostatic potential, HSE06's valence-band top lies 0.43 eV below r²SCAN's, and its conduction-band bottom 0.34 eV above r²SCAN's, whose gap is 1.81 eV with the supercell's settings. These values leave out spin–orbit coupling, which hardly changes the ground state's gap. Unless it is said below, a deep level stays put while those edges move, so its depth changes by that edge's shift.", "At the level (+1/0) the hole is localised on and around one N (one with 3 Sc and 1 W neighbours), though it is at the point of spreading. Its energy is taken from the orbital that it empties, in the distorted cell with that orbital filled, since r²SCAN would spread it out, and moves with the valence-band top from r²SCAN to HSE06. In our tests holes that spread this far over their neighbours came out 0.2 to 0.3 eV too deep in a cell of the usual size.", "At a charge of 0, it has 6 N at 2.22 to 2.42 Å, where Sc had 6 N at 2.11 to 2.29 Å. At a charge of +1 the defect has the localised hole. 29% of its orbital is on one N, with 19% on another N nearby. The first N's bond to W, of 1.85 Å, hardly changes, and its 3 bonds to Sc, of 2.12 to 2.30 Å, lengthen by between 0.03 and 0.11 Å.", "By these energies the crystal can't form from N₂ at 1000 K and 1 bar (−1.03 eV for N), so, of the growths that its competing phases allow, the one that needs the least of that gas is taken, whether or not it is the best. These energies put the crystal 3 meV per atom above its competing phases of other formulas, which is within the functional's error, so it is taken as level with them, which narrows the chemical potentials' range or fixes them.", "These further numbers aren't settled. The distortion that traps the hole costs 0.40 eV, so that its light would peak at 2.15 eV.", "With the Fermi level at the valence-band top, the formation energy is 1.79 eV at a charge of +2. By these runs that charge is never stable, and in a larger cell the defect may not keep it.", "At a charge of +1 the hole is no deeper than so loose a carrier can come out too deep, so it may not be localised at all. The level (+1/0) lies so near the valence-band top that the charge +1 may not be stable. An electron that might trap itself beside it wasn't sought. Only the nearest neighbours are listed, so longer bonds may be left out. HSE06 often makes so wide a gap too narrow, by a few tenths of an eV or, in the widest, by over 2 eV, so levels may lie further from one edge or both than is given, and one just inside the true gap may be missed. The edges' error also passes into the formation energies of charged states, and of those with a shallow or localised carrier."]}, "run_times": {"this_property": ["Our DFT code, r²SCAN single point (10 atoms, 72 k-points): 7 s on 4 vCPUs (AMD EPYC).", "Our DFT code, HSE06 single point with band energies (10 atoms, 72 k-points, bands at 4 k-points): 72 s on 16 vCPUs (AMD EPYC).", "Our DFT code, r²SCAN single point with band energies (10 atoms, 150 k-points, bands at 4 k-points): 8 s on 4 vCPUs (AMD EPYC).", "Our DFT code, r²SCAN DFPT Γ-point phonons, permittivity and Born charges with their ground state (10 atoms, 120 k-points, further k-points of its own for the field's response): 31 s on 16 vCPUs (AMD EPYC).", "pydefect, finite-size charge corrections, 19 runs: 2 to 4 s each on 4 vCPUs (Intel Xeon), summing to 47 s.", "Its runs, timed or not, include those on the perfect crystal, and any on an element, but not those behind its hull of competing phases."]}}